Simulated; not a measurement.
{"material": "amorphous Si₅₁Ba₃₁Ge₁₁B₇ oxide", "nominal_atomic_percent": {"B": 2.64, "Ba": 11.68, "Ge": 4.14, "O": 62.34, "Si": 19.21}, "how_its_cells_were_made": "The learned potential PET-MAD-S 1.6 cooled 6 melts of about 99 atoms (starting temperature 4200 to 4500 K) at 110 to 120 K/ps, with its pressure corrected to DFT's, to 45% of their starting temperature, and then to 300 K in a few ps. VASP, in r²SCAN+rVV10 without spin, then relaxed each glass's atoms and volume at 0 K. Springs kept the hot anions from pairing. So fast a quench leaves more disorder than a real glass has, and the composition may really crystallise or unmix.", "caution": "Some of these results are doubtful; see the notes after them.", "cell": "Number 6 of 6. One cell's values scatter about the glass's.", "atoms_in_the_cell": {"B": 4, "Ba": 11, "Ge": 4, "O": 63, "Si": 19}, "structure": {"method": "A learned potential's quench, last relaxed in r²SCAN+rVV10 by our DFT code.", "cubic_cell_side_angstrom": 11.556, "positions_angstrom": {"B": [[6.78, 8.22, 8.02], [4.4, 7.47, 7.53], [1.64, 4.99, 0.91], [5.98, 5.45, 7.09]], "Ba": [[9.8, 3.76, 0.33], [1.15, 2.22, 3.34], [1.25, 6.88, 3.58], [8.26, 7.89, 4.6], [2.05, 0.84, 10.74], [9.6, 7.94, 11.34], [4.39, 4.54, 9.95], [8.74, 10.46, 7.76], [3.73, 10.78, 5.97], [2.81, 8.09, 10.96], [8.02, 1.07, 3.9]], "Ge": [[5.97, 1.52, 7.29], [9.85, 4.04, 5.23], [6.11, 3.07, 1.35], [11.0, 10.8, 4.41]], "O": [[5.22, 6.9, 10.59], [8.09, 0.54, 10.38], [5.63, 1.63, 2.29], [2.36, 2.93, 9.17], [2.3, 0.24, 7.63], [8.96, 1.24, 1.34], [0.26, 8.19, 1.38], [7.04, 11.0, 1.05], [11.34, 11.27, 8.05], [1.05, 9.03, 7.64], [4.69, 2.64, 7.0], [5.0, 9.13, 1.75], [10.56, 0.33, 3.05], [5.89, 8.62, 4.48], [2.44, 9.51, 1.71], [7.6, 8.28, 6.99], [9.47, 10.42, 5.08], [8.33, 2.91, 9.13], [5.21, 9.58, 10.59], [4.04, 11.21, 3.12], [10.38, 9.21, 9.22], [1.31, 6.7, 6.49], [5.4, 8.36, 8.03], [0.56, 0.1, 5.5], [1.28, 10.04, 10.06], [7.59, 3.42, 2.32], [0.92, 6.88, 9.15], [4.89, 4.11, 0.9], [6.98, 8.67, 0.28], [9.73, 10.74, 0.48], [4.2, 6.41, 4.15], [10.37, 5.61, 10.19], [10.48, 6.43, 7.58], [2.31, 5.47, 11.52], [6.25, 5.52, 5.75], [0.51, 2.14, 7.25], [6.03, 1.62, 9.07], [8.69, 5.8, 1.78], [6.81, 4.68, 7.92], [6.98, 2.7, 11.35], [0.93, 4.64, 1.9], [11.32, 5.0, 5.35], [0.48, 10.99, 1.24], [2.44, 3.81, 6.6], [4.92, 6.06, 7.64], [2.97, 1.6, 1.59], [3.94, 7.91, 6.22], [8.66, 4.99, 4.3], [4.65, 11.37, 0.61], [7.31, 8.22, 9.33], [7.44, 2.36, 6.7], [6.13, 11.54, 6.6], [10.78, 7.5, 5.08], [0.51, 9.66, 3.55], [6.35, 5.42, 3.24], [3.36, 8.8, 3.92], [3.2, 7.5, 8.36], [9.29, 4.13, 6.91], [11.37, 1.74, 0.76], [3.07, 1.71, 5.02], [0.42, 4.46, 8.31], [4.43, 3.91, 4.7], [10.06, 2.55, 4.47]], "Si": [[3.61, 2.97, 5.8], [10.66, 0.41, 1.35], [8.36, 0.07, 0.39], [4.28, 0.77, 1.88], [11.26, 6.45, 6.17], [7.32, 1.93, 9.99], [1.49, 3.31, 7.88], [8.0, 3.58, 7.65], [1.67, 7.55, 7.85], [0.25, 9.85, 8.86], [11.26, 5.78, 8.9], [6.13, 8.17, 10.5], [0.84, 0.55, 7.1], [7.88, 4.97, 2.85], [0.81, 9.59, 1.91], [3.77, 9.69, 2.62], [4.53, 7.92, 4.73], [5.29, 5.25, 4.45], [5.78, 10.01, 0.56]]}}, "density": {"method": "The volume that VASP's r²SCAN+rVV10 gave after the learned potential's quench.", "known_error": "It was 4% from the measured density (root mean square) in 45 oxide glasses and dense films.", "g_per_cm3": 3.64}, "thermal_conductivity": {"method": "Calculated by the harmonic theory of Allen and Feldman, in r²SCAN+rVV10 without spin, by our plane-wave PAW DFT code. That relaxed the cell's atoms again at its volume, to 0.003 eV/Å, and found its force constants by perturbation theory, at 500 eV and Γ. They were interpolated to 4×4×4 wavevectors, with the long-ranged forces of the Born charges. A mode's diffusivity sums its couplings to the others by the heat flux, and we gave that sum's delta function a Gaussian's standard deviation of 1.3 meV, which is four spacings of the lower half of the modes. The modes have Bose–Einstein statistics, and the structure is frozen at every temperature. Anharmonicity, the long free paths of sound waves, any electrons' heat and a film's interfaces are left out.", "known_error": "It usually reads low, and it failed its check on films. For about 55 bulk oxide glasses at room temperature, it gave a median 0.8 of the measured value, and 0.65 to 1.1 for eight in ten. About a quarter of those were measured as diffusivities, which we multiplied by our own heat capacities. For 19 oxide and nitride films the median was 0.8 too, but that range was 0.5 to 1.6, and it predicted the changes between one laboratory's films no better than assuming none. In–Zn and In–Ga–Zn oxides read 0.45 to 0.75, and no oxide of Hf or Zr could be checked. Other temperatures are nearly unchecked, and the cold values can be much lower still, as Si₃N₄'s was at 100 K.", "at_300_k_w_per_m_k": 0.48, "along_x_y_and_z_at_300_k_w_per_m_k": [0.489, 0.485, 0.465], "by_temperature_w_per_m_k": {"100 K": 0.28, "150 K": 0.358, "200 K": 0.411, "250 K": 0.45, "300 K": 0.48, "400 K": 0.521, "500 K": 0.548, "600 K": 0.565}}, "dielectric_response": {"method": "Perturbation theory in r²SCAN+rVV10 by our DFT code, on a shifted 2×2×2 mesh, with the ions' part from the harmonic modes at Γ. One soft mode can dominate that part in a cell.", "known_error": "These weren't themselves checked against measurements. In 356 oxide cells both constants were a median 2% above those of a method in VASP, whose static constant erred by about 25% against measured oxides. That one was 1.6 to 1.8 times too high for five of nine films with much La or Zr, and only 0.4 to 0.6 of the four highest measured constants, those of Nb₂O₅, SrTa₂O₆, LaLuO₃ and a bismuth borate.", "electronic_dielectric_constant": 2.63, "static_dielectric_constant": 7.83, "mean_born_charges_e": {"B": 2.1, "Ba": 2.63, "Ge": 3.1, "O": -1.73, "Si": 3.11}}, "notes_on_the_results": {"caution": ["In this cell, as last relaxed in r²SCAN+rVV10 by our DFT code, boron has only two neighbours within 2 Å at 1 of 4 sites. The learned potential's fast quench often leaves such atoms, which a real glass needn't have. In r²SCAN+rVV10, cells with them typically have a harmonic mode at 1,800 to 2,100 cm⁻¹, which cells without them lack."]}, "run_times": ["r²SCAN+rVV10 relaxation, perturbation theory with a field and Allen–Feldman sums in our DFT code (101 atoms): 468 s on 16 vCPUs (AMD EPYC)."]}